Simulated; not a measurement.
{"material": "amorphous SiO₂/largely crystalline HfO₂ with an oxide layer of 50% Nb and 50% Sc, at 10.9×10¹⁴ cations/cm²", "family": "thinner and thicker dipole layers between amorphous silica and largely crystalline hafnia", "design": {"dopant": "Nb", "codopant": "Sc", "share": 50, "cations": 12}, "added_cations_1e14_per_cm2": {"Nb": 5.44, "Sc": 5.44}, "method": "Learned potentials made this structure. NEP89 quenched the two films, and PET-MAD relaxed them, and then, with every mass set to 25 u, melted the middle of the stack at 5000 K, held it at 3200 K for 4.5 ps, cooled it to 1400 K in 9 ps and then to 100 K, and relaxed it. r²SCAN at 500 eV (PAW, Γ point, dipole correction) then relaxed it for up to 12 steps, towards 0.12 eV/Å. Atoms tagged 0 stayed where the potentials put them, and those tagged 2 moved as one body. The undoped stacks' and crystalline oxides' values were calculated beforehand in the DFT code, with the same PAW files. A threshold shift is the vacuum step of a blank, which is the same stack with a layer of HfO₂, less this stack's. The blank's layer has as many cations as this one. What HSE06 adds to the blank is taken from a blank with eight. No cell was tested for whether bonds still join the silica to the hafnia.", "check_against_measurements": "At this dose the method failed its check. With La, Al and Y, mean shifts from the blank were 0.37 V off, where predicting no shift gives 0.29, though the three came out in the measured order. From the stack with no layer, which wasn't the check's zero, they were 0.20 V off. The measured values were interpolated or scaled from other doses, and the other elements and quantities are unchecked at this one. No measured shift was compared for Nb. Measured with Sc alone, in other stacks: −0.05 V for a whole film of its oxide, with fixed charge taken out (Adachi et al., ECS Transactions 11(4), 157, 2007).", "limits": "There is no silicon channel, gate metal or fixed charge, and the layer was put at the interface by hand. The potentials have no explicit long-range electrostatics. PET-MAD's energies favour large dipoles more than r²SCAN's do, so it probably exaggerates differences between layers. The slab's free faces can set its gap. The melt's height is fixed by an assumed volume for each oxide, which the added thickness mostly repeats.", "note": "This is one small glass. Its step scatters from glass to glass by 0.6 to 1.2 V, depending on the layer, so only the mean of many is a prediction. A state's shares are as the DFT code divides it among the atoms, and another division would give other shares.", "zero_of_the_shifts": "The blank only adds HfO₂ to HfO₂, which should shift nothing, yet its vacuum step lies 0.41 ± 0.05 V from that of the stack with no layer, for an unknown cause. So the zero of these shifts is unsure by about that much, and those from the blank were mostly more negative than the measured ones. This layer's mean shift is negative from the blank and positive from the stack with no layer, so the calculation doesn't show which way it moves a threshold.", "threshold_shift_of_all_cells_V": {"mean": -0.199, "standard_error": 0.065, "cells": 128, "mean_from_the_stack_with_no_layer": 0.211}, "r2SCAN": {"vacuum_step_hafnia_less_silica_eV": -1.746, "slab_gap_eV": 3.644, "highest_filled_state_shares": {"O": 0.95, "Si": 0.02, "Hf": 0.0, "Nb": 0.01, "Sc": 0.01}, "lowest_empty_state_shares": {"O": 0.31, "Si": 0.02, "Hf": 0.01, "Nb": 0.63, "Sc": 0.03}, "threshold_shift_V": 0.221, "largest_force_left_eV_per_angstrom": 0.104, "dopants": {"Nb": {"effective_coordination_number": 4.36, "oxygen_bond_angstrom": 1.899, "share_of_its_oxygens_on_Si": 0.31, "share_of_its_oxygens_on_Hf": 0.38}, "Sc": {"effective_coordination_number": 5.09, "oxygen_bond_angstrom": 2.095, "share_of_its_oxygens_on_Si": 0.43, "share_of_its_oxygens_on_Hf": 0.46}}, "Si_O_Si_bridges": 40, "oxygens_on_one_Si": 16, "O_O_bonds": 0}, "structure_from_the_learned_potentials": {"cell_angstrom": [10.5, 10.5, 31.0], "elements": "O O Si Si O O O O O Si O O O Si Si Si O O Si O Si O O Si O Si O Si O O O O O O O Si Si O Si O Si Si Si O O O Si Si O Si O O O O Si O O Si O O O O O O Si O O O O O Si O Hf O O O O Hf Hf Hf O O O O O Hf O Hf O Hf O O O O Hf Hf O O Hf O O O Hf Hf Hf O O O O Hf O O Hf O O Hf Hf O O O O O O O O Hf O Hf O O O O Hf O O O Hf Hf O Hf O O Hf O Nb O Nb O O O O O O O Sc O O O O O O Nb Nb Sc O O Sc Nb Sc Nb O O Sc O O O O O Sc O", "tags": "010111000101001111101011001110110110000000100001010000011011101101010011221212221111212121112222121211121222112221121122122111121112122122211212111111111111111111111111111111111111", "positions_angstrom": [[4.548, 9.423, 6.529], [9.822, 3.415, 9.597], [1.286, 8.733, 9.138], [0.337, 2.228, 10.092], [5.9, 1.506, 16.538], [3.612, 1.472, 11.128], [8.358, 1.677, 8.699], [8.595, 7.397, 7.992], [8.01, 4.345, 7.804], [3.81, 6.359, 10.481], [7.079, 8.586, 6.039], [10.103, 1.028, 10.925], [4.397, 6.359, 8.916], [4.321, 5.8, 7.419], [1.96, 0.245, 16.542], [3.295, 1.151, 12.693], [9.194, 9.114, 10.124], [7.551, 4.578, 11.429], [8.886, 5.533, 11.54], [0.946, 1.65, 8.681], [9.352, 7.623, 9.421], [2.76, 8.645, 8.45], [5.924, 1.254, 9.917], [5.41, 5.322, 14.646], [8.089, 6.135, 5.813], [7.242, 4.876, 6.46], [4.473, 9.297, 19.403], [4.564, 2.152, 10.031], [2.222, 10.465, 12.825], [6.336, 0.711, 5.557], [3.145, 7.684, 11.114], [2.653, 5.197, 10.719], [6.229, 2.314, 7.596], [4.506, 8.543, 16.587], [1.549, 4.806, 13.183], [0.662, 1.818, 7.07], [0.393, 9.435, 6.463], [3.767, 2.085, 8.531], [6.037, 2.273, 5.999], [2.039, 2.406, 6.494], [8.977, 3.139, 8.268], [6.831, 1.205, 8.597], [10.216, 9.93, 11.102], [0.237, 0.528, 6.164], [6.647, 10.227, 7.976], [4.456, 2.57, 5.858], [3.451, 2.866, 7.113], [7.85, 6.818, 16.03], [1.895, 8.942, 6.021], [1.415, 4.565, 11.578], [9.952, 2.892, 6.985], [6.951, 3.549, 5.487], [3.434, 4.455, 7.396], [9.718, 8.455, 5.87], [8.378, 7.651, 6.405], [5.153, 3.55, 10.674], [1.343, 2.994, 11.092], [3.227, 8.516, 6.876], [10.273, 9.301, 12.582], [10.433, 5.154, 11.24], [2.873, 2.403, 13.606], [3.613, 6.975, 6.549], [9.212, 5.051, 19.475], [5.211, 6.049, 11.266], [6.135, 9.835, 6.478], [8.577, 6.676, 10.454], [0.512, 7.299, 9.314], [9.021, 5.988, 13.115], [0.296, 9.447, 8.076], [5.799, 5.492, 6.853], [5.918, 4.644, 11.636], [1.241, 9.524, 10.542], [1.538, 0.049, 23.983], [5.373, 8.803, 23.504], [1.308, 6.956, 21.808], [0.17, 0.053, 25.456], [6.843, 5.55, 20.094], [9.376, 1.798, 25.084], [1.538, 7.049, 23.982], [9.376, 8.797, 25.086], [1.139, 9.368, 16.047], [9.285, 0.107, 21.504], [6.421, 9.805, 15.204], [6.46, 7.142, 21.995], [5.418, 7.052, 25.462], [8.324, 7.006, 19.483], [8.23, 0.048, 25.512], [5.328, 5.537, 21.4], [2.65, 1.799, 23.7], [10.43, 5.242, 21.327], [3.641, 4.893, 20.425], [6.651, 10.451, 21.776], [0.171, 7.052, 25.457], [8.23, 3.549, 25.51], [4.123, 8.798, 25.087], [6.787, 7.049, 23.988], [1.266, 5.369, 19.688], [0.123, 5.305, 23.499], [0.569, 8.801, 18.153], [7.898, 1.799, 23.7], [4.032, 7.252, 21.332], [9.318, 7.006, 21.286], [7.701, 3.624, 20.097], [1.538, 3.549, 23.983], [5.335, 8.807, 21.373], [8.23, 7.048, 25.513], [5.419, 0.051, 25.461], [7.899, 5.3, 23.699], [3.376, 0.426, 15.775], [5.273, 1.6, 21.415], [7.901, 8.798, 23.7], [5.419, 3.551, 25.462], [4.122, 5.298, 25.088], [1.897, 7.146, 17.783], [1.2, 1.678, 19.75], [4.123, 1.798, 25.089], [7.91, 10.49, 20.006], [1.324, 5.316, 15.86], [0.124, 8.803, 23.5], [5.372, 5.304, 23.505], [7.152, 7.168, 17.519], [0.17, 3.55, 25.455], [2.978, 3.55, 25.51], [3.582, 3.309, 17.932], [9.174, 3.548, 21.595], [10.432, 1.818, 21.358], [6.24, 3.574, 21.724], [6.788, 0.048, 23.989], [3.7, 2.048, 20.303], [1.283, 3.541, 21.684], [8.631, 2.18, 16.876], [2.978, 0.049, 25.511], [2.686, 6.801, 19.895], [0.123, 1.804, 23.498], [2.652, 8.799, 23.696], [1.297, 0.05, 21.82], [9.374, 5.299, 25.085], [6.787, 3.549, 23.988], [5.372, 1.804, 23.504], [2.363, 3.442, 19.6], [1.168, 1.654, 16.284], [2.977, 7.049, 25.51], [0.063, 8.782, 21.413], [2.65, 5.299, 23.698], [10.176, 1.942, 17.817], [9.071, 5.655, 16.071], [10.291, 5.547, 14.478], [0.92, 7.346, 14.217], [3.961, 5.948, 14.898], [6.658, 3.732, 18.307], [4.094, 10.43, 21.65], [6.834, 8.556, 19.835], [6.636, 6.326, 15.056], [3.505, 8.468, 14.129], [1.708, 3.365, 14.784], [4.456, 6.726, 18.675], [0.732, 3.544, 18.085], [8.661, 8.05, 15.402], [6.664, 1.675, 19.964], [2.239, 10.321, 18.08], [9.439, 8.964, 19.67], [5.332, 3.118, 17.26], [4.567, 9.835, 14.818], [10.055, 9.118, 14.588], [9.118, 1.94, 19.569], [10.247, 3.727, 14.516], [2.55, 7.094, 15.59], [5.38, 8.178, 18.152], [2.062, 8.556, 12.526], [7.578, 0.457, 16.267], [9.801, 7.206, 18.052], [5.666, 4.538, 13.244], [0.344, 5.532, 17.72], [10.149, 0.099, 17.839], [4.69, 0.502, 13.352], [5.48, 4.11, 15.738], [1.566, 8.677, 19.955], [8.997, 0.227, 15.125], [2.686, 0.157, 20.153], [7.497, 10.135, 17.907]]}, "structure_after_r2SCAN": {"cell_angstrom": [10.5, 10.5, 31.0], "elements": "O O Si Si O O O O O Si O O O Si Si Si O O Si O Si O O Si O Si O Si O O O O O O O Si Si O Si O Si Si Si O O O Si Si O Si O O O O Si O O Si O O O O O O Si O O O O O Si O Hf O O O O Hf Hf Hf O O O O O Hf O Hf O Hf O O O O Hf Hf O O Hf O O O Hf Hf Hf O O O O Hf O O Hf O O Hf Hf O O O O O O O O Hf O Hf O O O O Hf O O O Hf Hf O Hf O O Hf O Nb O Nb O O O O O O O Sc O O O O O O Nb Nb Sc O O Sc Nb Sc Nb O O Sc O O O O O Sc O", "tags": "010111000101001111101011001110110110000000100001010000011011101101010011221212221111212121112222121211121222112221121122122111121112122122211212111111111111111111111111111111111111", "positions_angstrom": [[4.548, 9.423, 6.529], [9.816, 3.401, 9.606], [1.286, 8.733, 9.138], [0.331, 2.208, 10.086], [6.111, 1.289, 16.253], [3.637, 1.455, 11.095], [8.358, 1.677, 8.699], [8.595, 7.397, 7.992], [8.01, 4.345, 7.804], [3.864, 6.323, 10.468], [7.079, 8.586, 6.039], [10.111, 1.019, 10.944], [4.397, 6.359, 8.916], [4.321, 5.8, 7.419], [2.175, 0.031, 16.334], [3.424, 1.06, 12.652], [9.207, 9.129, 10.1], [7.618, 4.527, 11.254], [8.948, 5.472, 11.455], [0.946, 1.65, 8.681], [9.359, 7.633, 9.411], [2.76, 8.645, 8.45], [5.936, 1.236, 9.919], [5.543, 5.156, 14.497], [8.089, 6.135, 5.813], [7.242, 4.876, 6.46], [4.617, 9.008, 19.19], [4.578, 2.136, 9.995], [2.315, 10.413, 12.831], [6.336, 0.711, 5.557], [3.167, 7.64, 11.061], [2.729, 5.142, 10.67], [6.229, 2.314, 7.596], [4.675, 8.311, 16.367], [1.645, 4.702, 13.104], [0.662, 1.818, 7.07], [0.393, 9.435, 6.463], [3.767, 2.085, 8.531], [6.037, 2.273, 5.999], [2.039, 2.406, 6.494], [8.977, 3.139, 8.268], [6.831, 1.205, 8.597], [10.244, 9.919, 11.079], [0.237, 0.528, 6.164], [6.647, 10.227, 7.976], [4.456, 2.57, 5.858], [3.451, 2.866, 7.113], [7.993, 6.604, 15.845], [1.895, 8.942, 6.021], [1.484, 4.522, 11.5], [9.952, 2.892, 6.985], [6.951, 3.549, 5.487], [3.434, 4.455, 7.396], [9.718, 8.455, 5.87], [8.378, 7.651, 6.405], [5.179, 3.558, 10.543], [1.378, 2.954, 11.052], [3.227, 8.516, 6.876], [10.353, 9.197, 12.507], [10.52, 5.157, 11.166], [3.118, 2.32, 13.597], [3.613, 6.975, 6.549], [9.434, 4.825, 19.225], [5.275, 6.029, 11.245], [6.135, 9.835, 6.478], [8.622, 6.688, 10.468], [0.512, 7.299, 9.314], [9.063, 5.834, 13.048], [0.296, 9.447, 8.076], [5.799, 5.492, 6.853], [5.991, 4.6, 11.506], [1.275, 9.555, 10.514], [1.774, -0.192, 23.722], [5.609, 8.562, 23.242], [1.54, 6.712, 21.556], [0.405, -0.188, 25.194], [7.07, 5.302, 19.853], [9.611, 1.558, 24.822], [1.773, 6.808, 23.72], [9.611, 8.556, 24.824], [1.352, 9.155, 15.843], [9.505, -0.124, 21.27], [6.596, 9.549, 14.972], [6.697, 6.903, 21.728], [5.654, 6.811, 25.2], [8.512, 6.78, 19.263], [8.466, -0.192, 25.25], [5.545, 5.297, 21.143], [2.886, 1.558, 23.438], [10.654, 5.007, 21.078], [3.857, 4.655, 20.176], [6.874, 10.215, 21.517], [0.406, 6.811, 25.195], [8.465, 3.308, 25.249], [4.358, 8.556, 24.826], [7.022, 6.808, 23.727], [1.488, 5.134, 19.446], [0.358, 5.064, 23.237], [0.764, 8.579, 17.934], [8.134, 1.558, 23.438], [4.26, 7.002, 21.09], [9.548, 6.771, 21.044], [7.915, 3.385, 19.844], [1.773, 3.308, 23.721], [5.548, 8.563, 21.124], [8.465, 6.807, 25.251], [5.654, -0.19, 25.199], [8.134, 5.059, 23.437], [3.61, 0.216, 15.62], [5.489, 1.367, 21.156], [8.136, 8.557, 23.438], [5.654, 3.31, 25.201], [4.358, 5.057, 24.827], [2.1, 6.948, 17.569], [1.4, 1.446, 19.51], [4.359, 1.557, 24.827], [8.121, 10.268, 19.756], [1.45, 5.144, 15.708], [0.359, 8.562, 23.238], [5.608, 5.063, 23.243], [7.332, 6.919, 17.345], [0.405, 3.309, 25.193], [3.213, 3.309, 25.249], [3.767, 3.057, 17.673], [9.396, 3.323, 21.351], [10.643, 1.585, 21.111], [6.465, 3.33, 21.467], [7.023, -0.193, 23.727], [3.907, 1.81, 20.062], [1.512, 3.307, 21.434], [8.827, 1.95, 16.668], [3.214, -0.192, 25.249], [2.905, 6.578, 19.655], [0.358, 1.563, 23.236], [2.887, 8.558, 23.434], [1.523, -0.183, 21.573], [9.61, 5.058, 24.823], [7.022, 3.308, 23.727], [5.607, 1.563, 23.243], [2.579, 3.2, 19.357], [1.359, 1.425, 16.076], [3.213, 6.808, 25.248], [0.263, 8.551, 21.166], [2.886, 5.058, 23.436], [10.367, 1.697, 17.586], [9.176, 5.427, 15.886], [10.419, 5.34, 14.306], [1.02, 7.181, 14.068], [4.079, 5.731, 14.752], [6.849, 3.485, 18.083], [4.321, 10.199, 21.409], [7.019, 8.328, 19.585], [6.749, 6.19, 14.879], [3.624, 8.283, 13.952], [1.873, 3.226, 14.721], [4.678, 6.457, 18.44], [0.924, 3.303, 17.84], [8.806, 7.872, 15.304], [6.859, 1.436, 19.7], [2.424, 10.109, 17.876], [9.627, 8.741, 19.443], [5.528, 2.876, 17.028], [4.746, 9.624, 14.6], [10.193, 8.921, 14.473], [9.319, 1.696, 19.355], [10.4, 3.522, 14.367], [2.683, 6.919, 15.418], [5.56, 7.936, 17.918], [2.112, 8.502, 12.46], [7.748, 0.21, 16.028], [9.997, 6.988, 17.843], [5.792, 4.383, 13.099], [0.503, 5.296, 17.555], [10.312, -0.151, 17.591], [4.839, 0.343, 13.179], [5.685, 3.945, 15.576], [1.756, 8.445, 19.731], [9.163, 0.073, 14.88], [2.893, -0.082, 19.932], [7.652, 9.921, 17.688]]}, "run_times": ["melt and quench of 2 cells with the learned potential PET-MAD, 64 runs (180 atoms): 2,268 to 5,567 s each on 4 vCPUs (AMD EPYC, Intel Xeon).", "r²SCAN relaxation, 128 runs (180 atoms): 93 to 1,139 s each on 16 vCPUs (AMD EPYC, Intel Xeon).", "HSE06 single point, 4 runs (180 atoms): 490 to 1,133 s each on 16 vCPUs (AMD EPYC, Intel Xeon)."]}